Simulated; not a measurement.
{"formula": "ThS2", "space_group": "Pnma", "property": "relaxed structure and ground state", "method": {"name": "optB88-vdW", "program": "VASP 6.6.1", "in_general": "The crystal is relaxed with density functional theory in VASP, a plane-wave PAW code, using optB88-vdW, a nonlocal van der Waals functional, with spin. DFT starts from a learned potential's guess (PET-MAD or PET-OMat) where that lies near the starting structure, and from the starting structure too where the guess goes far. A few collinear magnetic orders are tried wherever a moment survives, and the relaxation keeps the starting symmetry unless such an order lowers it. All this is at 0 K, for perfectly ordered crystals, without zero-point energy, spin–orbit coupling or a Hubbard U. VASP gives the energies, forces and stresses, and our own optimiser moves the atoms and the cell, with the stress corrected for the finite cutoff."}, "notes": ["Thorium has no stable isotope, so this crystal is radioactive."], "structure": {"cell": {"a": 7.297, "b": 4.292, "c": 8.674}, "sites": [["Th", "4c", 0.2495, 0.25, 0.1187], ["S", "4c", 0.36, 0.25, 0.4297], ["S", "4c", 0.4714, 0.25, 0.8342]], "relaxed_in": "optB88-vdW", "starting_structure": "a measured one from the Crystallography Open Database", "before_relaxation": {"space_group": "Pnma", "cell": {"a": 7.267, "b": 4.273, "c": 8.615}, "sites": [["Th", "4c", 0.2474, 0.25, 0.1198], ["S", "4c", 0.3597, 0.25, 0.4302], ["S", "4c", 0.4703, 0.25, 0.8338]]}}, "values": {"volume_Å3_per_atom": 22.64, "density_g_per_cm3": 7.24, "formation_energy_eV_per_atom": -2.186, "band_gap_eV": 1.05, "least_direct_gap_eV": 1.05, "magnetic_order": "none"}, "measured": ["Measured at an unlisted temperature: a = 7.267 Å, b = 4.273 Å and c = 8.615 Å (Zeitschrift für Naturforschung A 39, 778, 1984; COD 7222862). The relaxed volume is 1.6% larger. In the measured cell, the relaxed fractional coordinates put every atom within 0.02 Å of its measured place."], "notes_on_the_results": {"notes": ["Relaxed ThS₂: space group Pnma, 12 atoms in the primitive cell, 22.64 Å³ per atom, 7.24 g/cm³", "Neighbours: Th has 9 S at 2.82 to 3.27 Å. S1 has 4 Th (3 at 2.82 and 1 at 2.87 Å). S2 has 5 Th (1 at 2.95, 2 at 2.99 and 2 at 3.27 Å).", "Formation energy: −2.186 eV per atom, from fcc Th (space group Fm-3m) and orthorhombic S₈ (space group Fddd).", "Magnetism: no moments survive from a start with parallel spins.", "Band gap (optB88-vdW): 1.05 eV, direct, at Γ."]}, "run_times": {"this_calculation": ["VASP, optB88-vdW single point, 2 runs (12 atoms): 95 s (24 k-points, spin-polarised, light settings) and 2.3 min (72 k-points) on 16 vCPUs (AMD EPYC).", "The learned potential PET-OMat, finite-difference Hessian to precondition DFT's relaxation (12 atoms): 15 s on 4 vCPUs (AMD EPYC).", "VASP, optB88-vdW relaxation (12 atoms, 32 k-points, 5 steps): 4.3 min on 16 vCPUs (AMD EPYC).", "VASP, optB88-vdW single point with band energies (12 atoms, 32 k-points, bands at 83 k-points): 2.6 min on 16 vCPUs (AMD EPYC).", "Together these used 2.9 vCPU-hours."]}}